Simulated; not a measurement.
{"formula": "Sc3Hf2Cu3", "space_group": "Immm", "property": "optical response and colour of a metal", "method": {"name": "r²SCAN", "program": "dft", "known_error": "In our tests on 21 metals, its reflectance near 633 nm missed the measured one by 4 percentage points in the median, but by 19 to 28 in copper, TiN and AuAl₂, and in an earlier test by 38 in VN."}, "notes": ["The spectrum is that of independent particles, without local fields or spin–orbit coupling. The free electrons' damping isn't calculated, but taken as 0.1 eV. The transitions between bands are smeared by 0.1 eV, and their lifetimes, which would smooth peaks and dips, are left out.", "A reflectance is a flat surface's at normal incidence, and the colour is that of its mirror reflection in daylight. They and ε are means over polarisations. The film is free-standing and has that mean ε, and the sunlight is AM1.5G. The sphere is far smaller than the wavelength, and a value for a range is a mean over photon energy.", "r²SCAN puts the filled d bands of Cu too high, so any transitions from them begin too low, in a true metal by some tenths of an eV.", "The lowest plasmon is taken as the first energy at which ε₁ rises through zero with an ε₂ under 2, or under 5 if that zero is sharp. The strongest peak of energy loss can lie far higher. Over 8 eV ε₁ often grazes zero, so the plasmon can be many eV wide, and another zero could have counted. Its energy hasn't been tested against measurement."], "values": {"unscreened_plasma_energy_of_free_electrons_eV": 3.46, "least_unscreened_plasma_energy_over_polarisations_eV": 2.83, "polarisation_of_plasmon_and_onset": "along a", "lowest_plasmon_eV": 14.45, "interband_onset_eV": null, "reflectance_percent": {"450 nm": 41, "550 nm": 48, "633 nm": 52, "650 nm": 53}, "permittivity_at_633_nm": {"ε1": -2.7, "ε2": 14}, "interband_ε2": {"0.5 eV": 79, "0.75 eV": 45, "1 eV": 28, "1.25 eV": 22, "1.5 eV": 20, "2 eV": 14, "3 eV": 12, "5 eV": 7.8}, "plasmonic_quality_−ε1/ε2_at_633_nm": 0.19, "colour_CIELAB": {"L*": 75, "a*": 0, "b*": 6, "C*": 6}, "sunlight_absorbed_by_an_opaque_piece_percent": 42, "daylight_through_a_10_nm_film_percent": 33, "width_of_hyperbolic_range_eV": 0.0, "absorption_of_a_small_sphere_in_water_um2_per_um3": {"400 to 700 nm": 20, "700 to 1350 nm": 6.7}, "mean_interband_ε2_from_800_to_2500_nm": 35}, "structure": {"cell": {"a": 3.222, "b": 4.716, "c": 19.412}, "sites": [["Sc", "2a", 0, 0, 0], ["Sc", "4j", 0.5, 0, 0.3801], ["Hf", "4i", 0, 0, 0.2282], ["Cu", "2c", 0.5, 0.5, 0], ["Cu", "4j", 0.5, 0, 0.1142]], "relaxed_in": "r²SCAN", "starting_structure": "a calculated one from the Alexandria database"}, "ground_state": {"method": "r²SCAN", "program": "dft", "energy_above_hull_meV_per_atom": 50, "magnetic_order": "none"}, "notes_on_the_results": {"notes": ["The free electrons' plasma energy is 3.46 eV (4.1 along a, 3.4 along b and 2.8 along c). The plasmon is given for light polarised along a, where the crystal conducts best. That polarisation's ε₁ first rises through zero at 2.00 eV, but with an ε₂ of 12 that is too damped to count as a plasmon. The lowest zero that is sharp, or has little loss, is the plasmon at 14.45 eV.", "For light polarised along a, the ε₂ of the transitions between bands is already over 1 at 0.3 eV, the lowest energy that is looked at, so no onset is given. A clear window, in which it stays under 1 just above the plasmon, is looked for only where the plasmon lies under 5 eV.", "At 633 nm, by axis, ε is −0.50 + 12i along a, −5.7 + 18i along b and −2.0 + 13i along c. Depending on the polarisation, it reflects 47% along a, 59% along b and 50% along c, a contrast of 12 points.", "The absorption of a small sphere of it in water has no strong, clear peak between 0.5 and 5 eV, but rises to 61 μm² per μm³ by 5 eV. The sphere's plasmon needs ε₁ near −3.5 and a small ε₂.", "From 3.82 eV to 4.72 eV, ε₁ is negative for one polarisation and positive for another, and that is the widest of several such stretches. But to count as hyperbolic it has to be larger in size than ε₂ in both, and no such range is 0.05 eV wide. Within that stretch it comes nearest at 4.17 eV, where ε is 1.2 + 8.8i along a, −1.3 + 9.0i along b and 0.60 + 8.3i along c."]}, "run_times": {"this_property": ["r²SCAN single point with independent-particle optics (8 atoms, 405 k-points, 142 bands, k·p interpolation between the k-points): 2.0 min on 4 vCPUs (AMD EPYC)."]}}